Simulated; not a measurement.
{"material": "amorphous SiO₂/largely crystalline HfO₂ with an oxide layer of 50% Gd and 50% Ta", "family": "dipole layers between amorphous silica and largely crystalline hafnia", "design": {"dopant": "Gd", "codopant": "Ta", "share": 50}, "added_cations_1e14_per_cm2": {"Gd": 3.63, "Ta": 3.63}, "method": "Learned potentials made this structure. NEP89 quenched the two films, and PET-MAD relaxed them, and then, with every mass set to 25 u, melted the middle of the stack at 5000 K, held it at 3200 K for 4.5 ps, cooled it to 1400 K in 9 ps and then to 100 K, and relaxed it. r²SCAN in VASP at 420 eV (PAW, Γ point, dipole correction) then relaxed it for up to 12 steps, towards 0.12 eV/Å. Atoms tagged 0 stayed where the potentials put them, and those tagged 2 moved as one body. A threshold shift is the vacuum step of a blank, which is the same stack with a layer of HfO₂, less this stack's. The learned potential is poor for open 4f shells, so it melted Y in place of Gd, and only the DFT relaxation tells the two apart. There Gd is trivalent, with its 4f electrons held in the core, so their levels are left out of the gap. Our DFT code has no PAW file of Eu, Gd or Yb with 4f in the core, so VASP calculated these cells. The undoped ones are our DFT code's.", "check_against_measurements": "This method missed its check: for six elements, differences between mean shifts were 0.32 V off, where 0.25 was allowed and predicting no change gives 0.44. That supports a large change's direction, and not its size. The other quantities are unchecked. Measured with Gd alone, in other stacks: about −0.35 V from a cap of unknown dose, though +0.11 V without the gate's silicon overlayer (Caraveo-Frescas et al., Applied Physics Letters, 2012).", "limits": "There is no silicon channel, gate metal or fixed charge, and the layer was put at the interface by hand. The potentials have no explicit long-range electrostatics. PET-MAD's energies favour large dipoles more than r²SCAN's do, so it probably exaggerates differences between layers. The slab's free faces can set its gap. The melt's height is fixed by an assumed volume for each oxide, which the added thickness mostly repeats.", "note": "This is one small glass. Its step scatters from glass to glass by 0.6 to 1.2 V, depending on the layer, so only the mean of many is a prediction. A state's shares are of its weight inside VASP's PAW spheres, and another division would give other shares.", "zero_of_the_shifts": "The blank only adds HfO₂ to HfO₂, which should shift nothing, yet its vacuum step lies 0.26 ± 0.05 V from that of the stack with no layer, for an unknown cause. So the zero of these shifts is unsure by about that much, and those from the blank were mostly more negative than the measured ones. This layer's mean shift is negative from the blank and positive from the stack with no layer, so the calculation doesn't show which way it moves a threshold.", "threshold_shift_of_all_cells_V": {"mean": -0.164, "standard_error": 0.07, "cells": 128, "mean_from_the_stack_with_no_layer": 0.1}, "r2SCAN": {"vacuum_step_hafnia_less_silica_eV": -1.887, "slab_gap_eV": 3.535, "highest_filled_state_shares": {"O": 0.97, "Si": 0.01, "Hf": 0.0, "Ta": 0.0, "Gd": 0.02}, "lowest_empty_state_shares": {"O": 0.14, "Si": 0.0, "Hf": 0.22, "Ta": 0.6, "Gd": 0.04}, "threshold_shift_V": 0.243, "largest_force_left_eV_per_angstrom": 0.728, "dopants": {"Gd": {"effective_coordination_number": 5.54, "oxygen_bond_angstrom": 2.289, "share_of_its_oxygens_on_Si": 0.2, "share_of_its_oxygens_on_Hf": 0.7}, "Ta": {"effective_coordination_number": 5.01, "oxygen_bond_angstrom": 1.935, "share_of_its_oxygens_on_Si": 0.16, "share_of_its_oxygens_on_Hf": 0.68}}, "Si_O_Si_bridges": 44, "oxygens_on_one_Si": 8, "O_O_bonds": 0}, "structure_from_the_learned_potentials": {"cell_angstrom": [10.5, 10.5, 30.0], "elements": "O O O O O O Si Si Si O O O Si O Si Si Si Si O O O O O Si O O O Si O O Si O O O Si O O O Si O O Si O O O O O Si Si O Si O O O O O Si O O Si O Si O Si Si Si O O Si O O O O Hf Hf O Hf Hf O O Hf O O O Hf O O O O O O O Hf O Hf O O O O O Hf Hf O O O Hf Hf Hf O Hf O Hf O O O Hf O Hf O O O O O Hf O O O O O Hf O O Hf O Hf O O O Hf O O Hf Hf O Ta Gd O O O O Ta O Gd O O Ta O Ta O O O O O Gd O Gd O O", "tags": "110011000000110100011000011101011011011011000001000010111000010101010111122221121222212121222121212221222112111121121212212111122212111111112212111111111111111111111111", "positions_angstrom": [[8.329, 4.75, 12.219], [2.748, 5.417, 10.663], [2.245, 6.961, 6.189], [9.739, 0.756, 5.403], [0.214, 9.234, 10.143], [6.081, 0.011, 10.805], [4.377, 3.445, 6.971], [8.325, 4.834, 6.751], [2.793, 5.748, 7.118], [3.972, 4.904, 6.338], [1.731, 2.239, 9.041], [9.006, 8.667, 5.73], [5.279, 6.428, 14.752], [4.981, 7.097, 13.328], [6.05, 4.673, 8.979], [7.259, 0.433, 11.844], [5.438, 9.182, 6.807], [8.047, 7.608, 6.528], [8.058, 1.578, 7.173], [3.859, 2.717, 10.838], [3.942, 7.692, 10.905], [2.16, 9.079, 7.94], [0.265, 2.458, 6.979], [9.608, 6.411, 8.762], [4.755, 3.789, 8.531], [7.018, 3.922, 10.045], [2.452, 6.771, 12.891], [9.938, 9.067, 11.633], [3.973, 8.956, 6.132], [8.565, 3.875, 16.283], [6.451, 1.424, 7.051], [7.618, 2.059, 11.818], [2.977, 4.131, 12.867], [10.213, 9.863, 7.61], [9.546, 5.834, 11.772], [8.862, 0.003, 17.216], [1.187, 9.284, 5.532], [5.417, 5.922, 9.784], [4.2, 3.135, 12.362], [9.506, 5.06, 7.864], [9.45, 5.768, 10.184], [2.127, 5.35, 12.175], [5.422, 9.258, 8.45], [1.712, 4.614, 7.589], [3.032, 2.526, 6.857], [6.487, 8.022, 6.401], [5.645, 2.652, 6.339], [3.857, 6.385, 9.946], [9.346, 2.083, 6.313], [3.34, 6.514, 8.43], [2.411, 8.58, 6.404], [6.914, 4.845, 7.598], [4.368, 9.104, 18.709], [8.411, 7.38, 8.136], [9.483, 7.464, 12.015], [8.546, 9.98, 11.59], [2.727, 1.653, 10.255], [0.404, 7.352, 8.533], [8.251, 6.157, 5.814], [1.647, 2.975, 7.612], [6.047, 0.08, 6.247], [3.699, 7.78, 12.526], [5.942, 1.275, 8.584], [7.197, 3.648, 11.631], [10.173, 9.781, 5.989], [5.236, 0.083, 9.421], [8.738, 3.546, 5.829], [3.674, 0.442, 9.648], [0.667, 8.96, 8.554], [5.722, 3.818, 12.376], [3.482, 9.252, 13.028], [1.867, 1.208, 11.513], [0.493, 5.198, 12.246], [2.099, 4.482, 23.065], [9.096, 4.476, 23.071], [0.347, 0.34, 22.773], [0.352, 7.065, 24.166], [5.83, 5.356, 19.177], [5.67, 9.521, 20.944], [7.35, 5.591, 22.786], [7.355, 8.038, 20.462], [7.35, 0.342, 22.78], [5.602, 5.922, 24.597], [0.332, 3.062, 22.582], [3.848, 1.812, 24.166], [9.193, 4.214, 20.976], [2.097, 0.672, 24.583], [9.149, 6.983, 20.716], [5.596, 3.11, 24.551], [3.664, 0.158, 15.248], [2.107, 8.365, 24.529], [3.866, 8.314, 22.578], [0.343, 1.814, 24.165], [2.053, 4.114, 20.994], [3.857, 7.067, 24.166], [9.245, 1.675, 20.55], [9.103, 8.363, 24.543], [2.208, 7.023, 20.226], [2.103, 5.926, 24.589], [2.091, 3.112, 24.532], [5.602, 9.727, 23.062], [0.395, 2.94, 20.377], [9.099, 0.667, 24.591], [3.852, 0.342, 22.771], [5.607, 8.364, 24.541], [7.369, 2.713, 20.515], [3.171, 4.859, 16.874], [5.602, 4.476, 23.074], [0.09, 6.7, 18.592], [0.246, 9.898, 16.616], [4.282, 1.333, 18.272], [3.824, 3.186, 20.502], [5.594, 0.667, 24.589], [2.778, 6.722, 17.326], [10.448, 4.004, 18.747], [7.346, 1.813, 24.173], [3.947, 4.455, 18.882], [9.098, 9.726, 23.064], [1.556, 8.481, 15.827], [9.105, 5.92, 24.595], [3.856, 3.063, 22.585], [9.579, 8.056, 16.301], [3.854, 5.589, 22.781], [0.75, 6.862, 16.712], [7.472, 6.667, 18.719], [2.105, 10.138, 17.595], [1.172, 4.973, 16.182], [9.09, 3.11, 24.549], [7.344, 3.06, 22.588], [2.1, 9.731, 23.058], [8.932, 9.578, 20.843], [0.349, 5.588, 22.78], [3.717, 8.228, 20.454], [2.089, 9.446, 20.929], [0.521, 8.058, 20.361], [2.288, 1.833, 20.038], [5.485, 6.984, 20.344], [5.755, 4.751, 17.185], [5.662, 0.178, 19.264], [5.638, 4.268, 20.921], [0.346, 8.313, 22.58], [7.355, 7.067, 24.173], [9.126, 5.484, 19.339], [7.356, 8.312, 22.583], [6.813, 4.083, 15.831], [0.061, 2.973, 16.68], [6.585, 0.17, 13.345], [10.478, 9.326, 18.821], [2.32, 2.87, 17.102], [0.354, 9.568, 12.828], [9.103, 0.198, 19.176], [7.326, 9.325, 18.883], [2.009, 0.264, 13.404], [6.69, 5.542, 14.664], [4.232, 1.863, 13.388], [5.364, 0.753, 14.693], [6.076, 2.443, 15.346], [2.435, 1.343, 18.191], [7.465, 4.136, 19.119], [0.257, 1.442, 18.481], [5.537, 7.547, 15.917], [4.136, 5.354, 15.225], [5.453, 1.778, 20.563], [7.495, 8.625, 16.772], [0.541, 1.034, 15.557], [3.698, 8.825, 16.548], [6.061, 10.21, 16.142], [7.384, 1.294, 19.009]]}, "structure_after_r2SCAN": {"cell_angstrom": [10.5, 10.5, 30.0], "elements": "O O O O O O Si Si Si O O O Si O Si Si Si Si O O O O O Si O O O Si O O Si O O O Si O O O Si O O Si O O O O O Si Si O Si O O O O O Si O O Si O Si O Si Si Si O O Si O O O O Hf Hf O Hf Hf O O Hf O O O Hf O O O O O O O Hf O Hf O O O O O Hf Hf O O O Hf Hf Hf O Hf O Hf O O O Hf O Hf O O O O O Hf O O O O O Hf O O Hf O Hf O O O Hf O O Hf Hf O Ta Gd O O O O Ta O Gd O O Ta O Ta O O O O O Gd O Gd O O", "tags": "110011000000110100011000011101011011011011000001000010111000010101010111122221121222212121222121212221222112111121121212212111122212111111112212111111111111111111111111", "positions_angstrom": [[8.468, 4.649, 12.186], [2.815, 5.47, 10.692], [2.245, 6.961, 6.189], [9.739, 0.756, 5.403], [0.231, 9.237, 10.138], [6.114, -0.018, 10.798], [4.377, 3.445, 6.971], [8.325, 4.834, 6.751], [2.793, 5.748, 7.118], [3.972, 4.904, 6.338], [1.731, 2.239, 9.041], [9.006, 8.667, 5.73], [5.655, 6.597, 14.299], [5.2, 7.123, 12.867], [6.05, 4.673, 8.979], [7.304, 0.412, 11.819], [5.438, 9.182, 6.807], [8.047, 7.608, 6.528], [8.058, 1.578, 7.173], [3.908, 2.788, 10.776], [3.842, 7.833, 10.796], [2.16, 9.079, 7.94], [0.265, 2.458, 6.979], [9.608, 6.411, 8.762], [4.755, 3.789, 8.531], [7.066, 3.928, 10.003], [2.606, 6.811, 12.92], [9.988, 9.058, 11.628], [3.973, 8.956, 6.132], [8.925, 4.169, 15.664], [6.451, 1.424, 7.051], [7.654, 2.037, 11.768], [3.081, 4.155, 12.866], [10.213, 9.863, 7.61], [9.626, 5.827, 11.776], [9.136, 0.169, 16.596], [1.187, 9.284, 5.532], [5.425, 5.933, 9.798], [4.302, 3.2, 12.283], [9.506, 5.06, 7.864], [9.508, 5.777, 10.195], [2.226, 5.393, 12.204], [5.422, 9.258, 8.45], [1.712, 4.614, 7.589], [3.032, 2.526, 6.857], [6.487, 8.022, 6.401], [5.645, 2.652, 6.339], [3.877, 6.448, 9.924], [9.346, 2.083, 6.313], [3.34, 6.514, 8.43], [2.411, 8.58, 6.404], [6.914, 4.845, 7.598], [4.712, 9.299, 18.14], [8.411, 7.38, 8.136], [9.546, 7.452, 12.045], [8.586, 9.954, 11.596], [2.764, 1.709, 10.229], [0.404, 7.352, 8.533], [8.251, 6.157, 5.814], [1.647, 2.975, 7.612], [6.047, 0.08, 6.247], [3.81, 7.843, 12.432], [5.942, 1.275, 8.584], [7.289, 3.629, 11.564], [10.173, 9.781, 5.989], [5.25, 0.079, 9.419], [8.738, 3.546, 5.829], [3.698, 0.459, 9.69], [0.667, 8.96, 8.554], [5.83, 3.881, 12.325], [3.726, 9.223, 13.205], [1.899, 1.34, 11.507], [0.591, 5.245, 12.281], [2.479, 4.702, 22.422], [9.476, 4.696, 22.428], [0.728, 0.56, 22.131], [0.733, 7.285, 23.524], [6.195, 5.575, 18.625], [6.04, 9.74, 20.307], [7.731, 5.811, 22.144], [7.722, 8.267, 19.872], [7.731, 0.562, 22.138], [5.982, 6.142, 23.955], [0.712, 3.282, 21.94], [4.229, 2.032, 23.523], [9.641, 4.49, 20.367], [2.478, 0.892, 23.941], [9.552, 7.229, 20.106], [5.976, 3.33, 23.908], [3.808, 0.594, 15.331], [2.488, 8.585, 23.887], [4.247, 8.534, 21.935], [0.724, 2.034, 23.523], [2.469, 4.275, 20.343], [4.238, 7.287, 23.523], [9.586, 1.938, 19.955], [9.483, 8.582, 23.901], [2.584, 7.225, 19.623], [2.484, 6.145, 23.947], [2.471, 3.332, 23.89], [5.983, 9.947, 22.419], [0.774, 3.167, 19.767], [9.479, 0.887, 23.948], [4.232, 0.562, 22.129], [5.988, 8.584, 23.898], [7.696, 2.91, 19.912], [3.426, 4.978, 16.306], [5.982, 4.696, 22.431], [0.49, 6.873, 17.974], [0.497, 9.985, 16.189], [4.537, 1.674, 17.92], [4.194, 3.247, 19.78], [5.974, 0.887, 23.946], [3.052, 6.854, 16.685], [10.784, 4.183, 18.118], [7.727, 2.033, 23.53], [4.373, 4.609, 18.178], [9.478, 9.946, 22.421], [1.797, 8.689, 15.283], [9.486, 6.14, 23.952], [4.237, 3.283, 21.942], [9.864, 8.17, 15.801], [4.235, 5.809, 22.138], [1.045, 6.999, 16.077], [7.855, 6.921, 18.177], [2.338, 10.15, 17.255], [1.46, 5.136, 15.552], [9.47, 3.33, 23.906], [7.725, 3.28, 21.945], [2.481, 9.951, 22.415], [9.277, 9.83, 20.277], [0.729, 5.808, 22.138], [4.093, 8.428, 19.864], [2.454, 9.642, 20.31], [0.908, 8.259, 19.759], [2.531, 2.041, 19.328], [5.85, 7.198, 19.762], [6.413, 5.153, 16.654], [6.003, 0.382, 18.565], [5.954, 4.439, 20.295], [0.727, 8.533, 21.938], [7.735, 7.287, 23.53], [9.506, 5.711, 18.753], [7.737, 8.531, 21.94], [7.181, 4.376, 15.222], [0.357, 3.153, 16.051], [6.692, 0.184, 13.349], [10.697, 9.471, 18.256], [2.632, 3.064, 16.443], [0.437, 9.59, 12.784], [9.4, 0.437, 18.597], [7.704, 9.556, 18.34], [2.15, 0.293, 13.336], [7.142, 5.921, 14.125], [4.405, 1.899, 13.252], [5.555, 1.012, 14.646], [6.356, 2.659, 15.095], [2.721, 1.454, 17.468], [7.848, 4.386, 18.6], [0.56, 1.567, 17.849], [5.819, 7.778, 15.397], [4.673, 5.374, 14.818], [5.874, 1.949, 19.989], [7.789, 8.749, 16.261], [0.984, 1.129, 15.16], [3.917, 8.918, 16.042], [6.196, 10.504, 16.183], [7.736, 1.533, 18.381]]}, "run_times": ["melt and quench of 2 cells with the learned potential PET-MAD, 64 runs (168 atoms): 2,312 to 5,656 s each on 4 vCPUs (AMD EPYC, Intel Xeon).", "r²SCAN relaxation in VASP, 128 runs (168 atoms): 1,260 to 5,704 s each on 16 vCPUs (AMD EPYC, Intel Xeon).", "HSE06 single point in VASP, 4 runs (168 atoms): 2,047 to 4,325 s each on 16 vCPUs (AMD EPYC)."]}